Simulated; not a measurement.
{"formula": "LaGaTe2", "space_group": "P2_1/m", "property": "point defect", "of": {"defect": "Te vacancy", "site": ["Te", "2e", 0.7241, 0.25, 0.9306]}, "method": {"name": "r²SCAN+rVV10 supercell at one k-point, searched from several starting structures in PBEsol, corrected for its size, and set against HSE06's band edges", "program": "VASP 6.6.1, with our DFT code for the band edges and the permittivity, and pydefect 0.10.1 for the correction", "known_error": "Seven anion vacancies' levels were 0.6 eV from measured ones on average; formation energies were 0.5 eV off for Schottky and Frenkel pairs, nearly all in halides, and a like calculation of neutral oxygen vacancies was 0.8 eV off."}, "notes": ["Charges from +2 to −4 were calculated, in a supercell of 48 atoms whose images lie 11.0 Å apart. There, at one mean-value k-point, away from Γ, VASP relaxed 22 defect structures with PBEsol, and then, with r²SCAN+rVV10, the best at each charge that the defect held. A relaxation stops, often at its first step in the second functional, once it is predicted to gain under 4 meV more in the first or 8 meV in the second, and that gain is counted. One that runs out of steps may have up to 50 meV left. The size correction (after Kumagai and Oba) uses a static permittivity of 20 to 39 by axis. Of two sites it is on the one that is lowest at a charge of 0, by 0.15 eV in PBEsol. Its other charges were started only there, and on another site its levels may differ.", "The remaining notes are on the crystal's structure and ground state.", "The gap in r²SCAN+rVV10 is typically 20 to 30% too narrow, by our tests."], "values": {"host_band_gap_eV": 1.52, "stable_charges": [2, 1, 0, -1, -2, -3], "transition_levels": [{"charges": "+2/+1", "above_valence_band_eV": 0.7, "below_conduction_band_eV": 0.82}, {"charges": "+1/0", "above_valence_band_eV": 0.72, "below_conduction_band_eV": 0.8}, {"charges": "0/-1", "above_valence_band_eV": 0.97, "below_conduction_band_eV": 0.55}, {"charges": "-1/-2", "above_valence_band_eV": 0.99, "below_conduction_band_eV": 0.53}, {"charges": "-2/-3", "above_valence_band_eV": 1.15, "below_conduction_band_eV": 0.37}], "formation_energy_with_fermi_level_at_valence_band_top_eV": {"+2": 0.91, "+1": 1.6, "0": 2.33, "-1": 3.3, "-2": 4.28, "-3": 5.43, "-4": 7.1}, "formation_energy_with_fermi_level_in_mid_gap_eV": 2.33, "growth_for_these_energies": {"favours_the_defect": "most", "chemical_potentials_from_elements_at_0_K_eV": {"Te": -0.83}, "in_equilibrium_with": ["the phases into which the crystal would decompose, in its place", "elemental Ga", "solid GaTe from the Materials Project"]}, "unpaired_electrons": {"+2": 0, "+1": 1, "0": 0, "-1": null, "-2": null, "-3": 1}, "capture_of_a_carrier": {"charge_before": 1, "captures": "electron", "zero_phonon_line_eV": 0.8, "relaxation_energy_eV": 0.34, "mean_phonon_energy_meV": 8, "huang_rhys_factor": 43.5, "classical_barrier_to_nonradiative_capture_eV": 0.15, "emission_peak_if_radiative_eV": 0.45, "emission_width_at_300_K_eV": 0.31}}, "structure": {"cell": {"a": 6.293, "b": 4.503, "c": 8.839, "beta": 110.32}, "sites": [["La", "2e", 0.1359, 0.25, 0.2919], ["Ga", "2e", 0.2663, 0.25, 0.8125], ["Te", "2e", 0.7043, 0.25, 0.4207], ["Te", "2e", 0.7241, 0.25, 0.9306]], "relaxed_in": "r²SCAN+rVV10", "starting_structure": "a calculated one from the Alexandria database"}, "ground_state": {"method": "r²SCAN+rVV10", "program": "our DFT code", "energy_above_hull_meV_per_atom": 23, "magnetic_order": "none"}, "notes_on_the_results": {"notes": ["Aligned by the mean electrostatic potential, HSE06's valence-band top lies 0.10 eV below r²SCAN+rVV10's, and its conduction-band bottom 0.15 eV above r²SCAN+rVV10's, whose gap is 1.27 eV with the supercell's settings. These values leave out spin–orbit coupling, which narrows the ground state's gap by 0.06 eV. Unless it is said below, a deep level stays put while those edges move, so its depth changes by that edge's shift.", "At a charge of 0, its 3 nearest Ga (at first 2.70 to 3.18 Å away) move about 0.45 Å inwards. At a charge of −1, with one unpaired electron and 61% of the atoms' spin on two Ga and one La, one Ga atom nearby moves 3.7 Å, into the empty site, and then has 2 Ga at 2.45 to 2.76 Å. At a charge of +1, with one unpaired electron and 31% of the atoms' spin on one Ga, its 3 nearest Ga (at first 2.70 to 3.18 Å away) move by up to 0.8 Å inwards. At a charge of +2, one Ga atom nearby moves 1.4 Å towards the site, and then has 4 Te at 3.08 to 3.41 Å and 2 Ga at 3.36 to 3.48 Å. At a charge of −2, with two unpaired electrons and 50% of the atoms' spin on one Ga and one La, one Ga atom nearby moves 3.1 Å, into the empty site, and then has 2 Ga at 2.57 to 2.71 Å.", "These energies put the crystal 23 meV per atom above its competing phases of other formulas, which is within the functional's error, so it is taken as level with them, which narrows the chemical potentials' range or fixes them.", "At a charge of +1 the defect can capture an electron from the conduction-band bottom, which frees 0.80 eV. The atoms then move, by 7.4 amu^½ Å in mass-weighted distance, and give 0.34 eV to phonons, so the emission peaks at 0.45 eV. Of that relaxation, 0.06 eV is the correction for the cell's size, mostly for the ions' polarisation beyond it. The motion and its forces are only those within the cell. By the forces that set off that motion, the phonons' mean energy is 8 meV, and so the Huang–Rhys factor is 44. That makes the band 0.12 eV wide at half its height in the cold, and 0.31 eV at 300 K. The two states' parabolas cross 0.15 eV up, which is the classical barrier to capture without light. Any error in HSE06's gap passes into these energies. Stiff modes rule the phonons' mean energy, so the Huang–Rhys factor is a lower bound. In our tests in GaN, this method's emission peaks were 0.15 to 0.9 eV too low.", "The spin isn't settled, since with three unpaired electrons the charge of −1 lies only about 0.15 eV higher than with one; and with no unpaired electrons the charge of −2 lies only about 0.05 eV higher than with two. Much of the conduction-band bottom lies on La, whose 4f levels r²SCAN+rVV10 misplaces, so the defect's levels are less sure than usual.", "The size correction reaches 1.9 eV, so the energy at a charge of −4 is less sure. The charges +1, −1 and −2 are stable by 0.08 eV at most, which is within this method's error, so they may not all be stable. Its structure at a charge of −3 isn't described here, and may differ by bonds that are broken or made. Each charge's spin was chosen at a k-point that splits degenerate levels, and in PBEsol unless another came close there, so a higher one may be the true one. Only the nearest neighbours are listed, so longer bonds may be left out."]}, "run_times": {"this_property": ["Our DFT code, r²SCAN single point, 2 runs (8 atoms): 6 s (36 k-points) and 18 s (160 k-points) on 4 vCPUs (Intel Xeon).", "Our DFT code, r²SCAN single point with band energies, 4 runs (8 atoms, 36 k-points): from 8 s (bands at 20 k-points) to 18 s (bands at 110 k-points) on 4 vCPUs, summing to 52 s.", "Our DFT code, r²SCAN single point with band energies (8 atoms, 36 k-points, bands at 46 k-points): 5 s on 16 vCPUs (AMD EPYC).", "Our DFT code, HSE06 single point with band energies (8 atoms, 72 k-points, bands at 6 k-points): 4.0 min on 16 vCPUs (Intel Xeon).", "Our DFT code, r²SCAN single point with band energies (8 atoms, 96 k-points, bands at 4 k-points): 7 s on 4 vCPUs (AMD EPYC 9R45).", "Our DFT code, r²SCAN DFPT Γ-point phonons, permittivity and Born charges with their ground state (8 atoms, 96 k-points, 288-point k-mesh for the density and further k-points of its own for the field's response): 99 s on 16 vCPUs (AMD EPYC).", "pydefect, finite-size charge corrections, 26 runs: 2 to 4 s each on 4 vCPUs, summing to 64 s.", "Its runs, timed or not, include those on the perfect crystal, and any on an element, but not those behind its hull of competing phases."]}}